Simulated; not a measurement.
{"formula": "Sr2ZnNpS5", "space_group": "Cmc2_1", "property": "electric field gradients and quadrupole couplings", "method": {"name": "r²SCAN", "program": "dft", "known_error": "In our tests on 74 crystals, none a known magnet or with a U, 83 quadrupole couplings lay typically 10% from the measured ones, but small ones can be far off, and in four salts with nearly degenerate d orbitals Fe's Mössbauer splittings were mostly 1.6 to 3 times too large."}, "notes": ["The gradients are for atoms at rest. Vzz is the tensor's principal value of largest size. A coupling is the size of eQVzz/h, for the isotope's tabulated quadrupole moment Q (Stone, IAEA, INDC(NDS)-0833, 2021). A site's number counts its element's sites in the structure's order.", "Spin–orbit coupling is left out, which can move the gradients at and beside Np. In our tests it moved some heavy elements' by next to nothing, and Bi's in Bi₂Se₃ by over half.", "The gradients are those of the magnetic state, whose order, uneven filling of the orbitals or slight distortion can give a site a gradient or an asymmetry that the structure's symmetry forbids. Where it makes a site's atoms differ, the largest is given. An NQR line leaves out the hyperfine field of that order, which would split it.", "The remaining notes are on the crystal's structure and ground state.", "A partly filled 5f shell has several states in r²SCAN, and a calculation can end in one that is up to 0.1 eV per atom above the lowest, with another gap and another ranking of the magnetic orders.", "The ground state's moments on neptunium are the spins alone, without the orbital moments that spin–orbit coupling brings. The real moments on neptunium, and their order, may be quite different, or they may vanish.", "r²SCAN puts the filled 5f levels of neptunium too high and the empty ones too low, so the real gap may be much wider than r²SCAN's.", "With spin–orbit coupling a gap in r²SCAN is usually too narrow, so it needn't be nearer the real one than the gap without.", "r²SCAN can choose the wrong magnetic order, or give one to a crystal that really has none."], "caution": "The crystal's structure or ground state is in some doubt; see the notes after the results.", "values": {"sites": {"Sr1": {"Vzz_1e21_V_per_m2": 4.78, "asymmetry": 0.7, "isotope": "87Sr", "quadrupole_coupling_size_MHz": 35.3, "highest_NQR_line_MHz": 5.64}, "Sr2": {"Vzz_1e21_V_per_m2": 3.79, "asymmetry": 0.52, "isotope": "87Sr", "quadrupole_coupling_size_MHz": 27.9, "highest_NQR_line_MHz": 4.55}, "Zn": {"Vzz_1e21_V_per_m2": 6.49, "asymmetry": 0.62, "Vzz_axis": "towards a neighbouring S", "isotope": "67Zn", "quadrupole_coupling_size_MHz": 19.1, "highest_NQR_line_MHz": 5.39}, "Np": {"Vzz_1e21_V_per_m2": null}, "S1": {"Vzz_1e21_V_per_m2": 5.84, "asymmetry": 0.4, "isotope": "33S", "quadrupole_coupling_size_MHz": 9.8, "highest_NQR_line_MHz": 5.03}, "S2": {"Vzz_1e21_V_per_m2": -1.39, "asymmetry": 0.47, "isotope": "33S", "quadrupole_coupling_size_MHz": 2.34, "highest_NQR_line_MHz": 1.21}, "S3": {"Vzz_1e21_V_per_m2": 2.85, "asymmetry": 0.13, "isotope": "33S", "quadrupole_coupling_size_MHz": 4.79, "highest_NQR_line_MHz": 2.4}, "S4": {"Vzz_1e21_V_per_m2": 1.12, "asymmetry": 0.02, "isotope": "33S", "quadrupole_coupling_size_MHz": 1.87, "highest_NQR_line_MHz": 0.937}, "S5": {"Vzz_1e21_V_per_m2": 6.36, "asymmetry": 0.17, "isotope": "33S", "quadrupole_coupling_size_MHz": 10.7, "highest_NQR_line_MHz": 5.36}}}, "structure": {"cell": {"a": 4.026, "b": 17.343, "c": 12.432}, "sites": [["Sr", "4a", 0, 0.107, 0], ["Sr", "4a", 0, 0.1222, 0.3605], ["Zn", "4a", 0, 0.4462, 0.2468], ["Np", "4a", 0, 0.2047, 0.6624], ["S", "4a", 0, 0.0496, 0.6469], ["S", "4a", 0, 0.2899, 0.0157], ["S", "4a", 0, 0.309, 0.3103], ["S", "4a", 0, 0.3561, 0.6763], ["S", "4a", 0, 0.4976, 0.9099]], "relaxed_in": "r²SCAN", "starting_structure": "a calculated one from the Alexandria database"}, "ground_state": {"method": "r²SCAN", "program": "dft", "energy_above_hull_meV_per_atom": 17, "magnetic_order": "antiferromagnetic", "kind_of_order_is_decided_in_this_method": false}, "notes_on_the_results": {"notes": ["In 10²¹ V/m², Vzz comes out as +12.2 (asymmetry 0.05) at Np. That isn't given as a value, since the f shell may be partly filled, and this calculation can't be relied on for which of its orbitals are filled.", "The remaining notes are on the crystal's structure and ground state.", "The magnetic order is undecided, since the lowest states are too close to rank with confidence.", "The gap depends on the order: in r²SCAN and on the same k-points, another state, with a net moment of 3.0 μB per formula unit, has a gap that is 0.10 eV narrower.", "The ground state's band edges weren't searched for again with spin–orbit coupling, so its gap with that may be too wide."]}, "run_times": {"this_property": ["r²SCAN single point with electric field gradients (36 atoms, 60 k-points, spin-polarised): 3.4 min on 16 vCPUs (Intel Xeon)."]}}